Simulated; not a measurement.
{"formula": "SrCaAgSb", "space_group": "F-43m", "property": "Raman spectrum", "method": {"name": "harmonic modes at Γ, from force constants by displacements in r²SCAN+rVV10, and Born charges and Raman tensors by perturbation theory in r²SCAN, with Placzek's formula for a powder's areas at 532 nm and 300 K, off resonance", "program": "The DFT code, with our own scripts for the modes, their symmetries and their areas", "known_error": "In our tests on 40 insulators, half of 110 measured Raman lines were met within 1.4%, and nine in ten within 7%."}, "notes": ["Strongest means of largest area. Widths aren't calculated, and a narrow line may stand taller.", "Only a few kinds of bond are examined in naming a mode's motion, so it may also stretch others.", "Stability away from Γ wasn't calculated.", "The values leave out spin–orbit coupling."], "caution": "Some of these results are doubtful; see the notes after them.", "values": {"lines_allowed_by_symmetry": 3, "strongest_line_cm-1": null, "strongest_line_percent_of_area": null, "strongest_line_efficiency_1e-9_per_cm_per_sr": null, "total_efficiency_1e-9_per_cm_per_sr": null, "lines": [{"frequency_cm-1": 65, "symmetry": "T2", "area_percent_of_strongest": null, "kinetic_energy_and_motion": "Ag 67%, Sb 27%"}, {"frequency_cm-1": 124, "symmetry": "T2", "area_percent_of_strongest": null, "kinetic_energy_and_motion": "Sr 53%, Sb 37%; stretches Sr–Sb"}, {"frequency_cm-1": 152, "symmetry": "T2", "area_percent_of_strongest": null, "kinetic_energy_and_motion": "Ca 80%, Sr 18%; stretches Ca–Sb"}], "optical_modes_by_where_symmetry_allows_them": {"Raman and infrared": "3T2"}, "mean_electronic_permittivity": null}, "structure": {"cell": {"a": 7.694}, "sites": [["Sr", "4a", 0, 0, 0], ["Ca", "4b", 0.5, 0.5, 0.5], ["Ag", "4c", 0.25, 0.25, 0.25], ["Sb", "4d", 0.75, 0.75, 0.75]], "relaxed_in": "r²SCAN+rVV10", "starting_structure": "a calculated one from the Alexandria database"}, "ground_state": {"method": "r²SCAN+rVV10", "program": "dft", "energy_above_hull_meV_per_atom": 113, "magnetic_order": "none"}, "notes_on_the_results": {"notes": ["In r²SCAN+rVV10 the crystal has almost no gap, so any laser would be in resonance.", "In r²SCAN+rVV10 the least direct gap is only 0.29 eV, under our limit of 0.3 eV, below which the response to a field may not be converged.", "In r²SCAN+rVV10 the least direct gap is only 0.29 eV, under our limit of 0.7 eV, below which a response of third order depends strongly on the gap, and may not be converged. So the lines' areas, the permittivity and any longitudinal frequency are unsettled, and nothing that rests on them counts as a value.", "By the unsettled areas, the line of largest area, at 152 cm⁻¹ and of symmetry T2, has an efficiency of 498282 × 10⁻⁹ per cm and steradian, and 53% of the area of all the transverse lines. Together, they have 937762 × 10⁻⁹ per cm and steradian.", "With a least direct gap of only 0.29 eV in r²SCAN+rVV10, the Raman strengths are rough, and in our test a gap of 1.2 eV gave ZnO the wrong strongest line. They grow fast as a gap narrows, so any error in the gap shows in them, and a laser of 2.33 eV that is near the real gap, or above it, gives other strengths, by resonance.", "Polar modes are given at their transverse frequencies, with only the Raman area that is scattered within about 15 cm⁻¹ of those. Their longitudinal and oblique waves scatter at other frequencies, up to 159 cm⁻¹, and are left out of the lines, the total and the shares.", "The remaining notes are on the crystal's structure and ground state.", "In r²SCAN+rVV10, a gap as narrow as this crystal's is often half the real one, or less."]}, "run_times": {"this_property": ["r²SCAN+rVV10 finite-difference Γ-point phonons with their ground state (4 atoms, 7×7×7 k-mesh): 25 s on 16 vCPUs (Intel Xeon).", "r²SCAN DFPT permittivity and Born charges with their ground state (4 atoms, 7×7×7 k-mesh, 11×11×11 k-mesh for the density and further k-points of its own for the field's response): 4.4 min on 4 vCPUs (Intel Xeon).", "r²SCAN DFPT Raman tensors and χ⁽²⁾ with their ground state (4 atoms, 5×5×5 k-mesh, 8×8×8 k-mesh for the density and further k-points of its own for the field's response): 9.3 min on 16 vCPUs (Intel Xeon).", "Together these used 2.9 vCPU-hours."]}}